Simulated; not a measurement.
{"formula": "Tl4PbTe3", "space_group": "I4/mcm", "property": "an insulator's gap by self-consistent GW, the same whatever the starting functional", "method": {"name": "QSGW, starting from the crystal as relaxed in r²SCAN+rVV10", "program": "VASP 6.6.1; our DFT code", "as_run": ["QSGW, by VASP on top of our DFT code's G₀W₀, on the structure that r²SCAN+rVV10 relaxed in our DFT code, without spin–orbit coupling or phonons. Starting from HSE06, the levels and orbitals are iterated in both G and the screening."], "by_quantity": ["band gap, least direct gap: QSGW"], "in_general": "Quasiparticle self-consistent GW iterates the levels and orbitals until they reproduce themselves, so it doesn't depend on the starting functional. Its screening lacks the attraction between electrons and holes and is too weak, so its gaps were 0.55 eV wider than measured ones on average over 154 crystals (Großmann and colleagues, 2025). Spin–orbit coupling and phonons, which both narrow gaps, are left out. Our DFT code calculates the first step and VASP the further cycles. Our own scripts extrapolate the first step in plane waves and k-points, add the cycles' change, corrected for their coarse mesh, and interpolate onto denser bands."}, "notes": ["QSGW, by VASP on top of our DFT code's G₀W₀, on the structure that r²SCAN+rVV10 relaxed in our DFT code, without spin–orbit coupling or phonons. Starting from HSE06, the levels and orbitals are iterated in both G and the screening."], "caution": "Some of these results are doubtful; see the notes after them.", "values": {"band_gap_by_QSGW_in_eV": 0.85, "least_direct_gap_by_QSGW_in_eV": 0.85}, "structure": {"cell": {"a": 8.87, "c": 13.137}, "sites": [["Tl", "16l", 0.146, 0.646, 0.1605], ["Pb", "4c", 0, 0, 0], ["Te", "4a", 0, 0, 0.25], ["Te", "8h", 0.3356, 0.8356, 0]], "relaxed_in": "r²SCAN+rVV10", "starting_structure": "a measured one from the Crystallography Open Database"}, "notes_on_the_results": {"notes": ["Band gap by QSGW: 0.85 eV, direct, at Γ.", "Between the two edge states HSE06 gives a gap of 0.37 eV, one step of GW from it gives 0.60 and QSGW gives 0.85.", "Spin–orbit coupling on Pb, Te and Tl can narrow the gap by tenths of an eV or more where their p or d states form a band edge, above all a degenerate one. It leaves r²SCAN with a least direct gap of 0.09 eV, too narrow to rule out an inversion of the bands, so its effect isn't estimated."], "on_the_method": {"caveats": ["Spin–orbit coupling on Pb, Te and Tl can narrow the gap by tenths of an eV or more where their p or d states form a band edge, above all a degenerate one. It leaves r²SCAN with a least direct gap of 0.09 eV, too narrow to rule out an inversion of the bands, so its effect isn't estimated.", "The numerical error is about ±0.09 eV, its largest part from the first step's extrapolations."], "uncertainty_of_the_calculation": {"band gap": "0.09 eV"}}}, "run_times": {"this_calculation": ["Our DFT code, G₀W₀@HSE06 quasiparticle energies with their ground state, 3 runs (16 atoms): from 44 s (1 k-point, 1,416 bands, 105 eV screening cutoff) to 87 s (16 k-points, 1,287 bands, 100 eV screening cutoff) on 16 vCPUs (AMD EPYC), summing to 3.0 min.", "Our DFT code, G₀W₀@HSE06 quasiparticle energies with their ground state, 2 runs (16 atoms): 1.9 min (3×3×3 k-mesh, 1,287 bands, 100 eV screening cutoff) and 3.2 min (1 k-point, 5,073 bands, 260 eV screening cutoff) on 60 vCPUs.", "Our DFT code, G₀W₀@HSE06 quasiparticle energies with their ground state (16 atoms, 1 k-point, 1,287 bands, 100 eV screening cutoff): 47 s on 4 vCPUs (Intel Xeon).", "Our DFT code, r²SCAN+rVV10 single point with band energies (16 atoms, 75 k-points, bands at 7 k-points): 7 s on 16 vCPUs (AMD EPYC).", "Our DFT code, r²SCAN single point, 2 runs (16 atoms): 7 s (16 k-points) and 11 s (75 k-points) on 4 vCPUs (AMD EPYC).", "Our DFT code, r²SCAN single point with band energies (16 atoms, 75 k-points, bands at 34 k-points): 10 s on 16 vCPUs (AMD EPYC).", "Our DFT code, r²SCAN single point with band energies, 3 runs (16 atoms): from 11 s (3×3×3 k-mesh, bands at 7 k-points) to 20 s (75 k-points, bands at 3 k-points) on 4 vCPUs, summing to 43 s.", "Our DFT code, r²SCAN+SOC single point with band energies, 2 runs (16 atoms, 3×3×3 k-mesh): 16 s (bands at 7 k-points) and 24 s (with a search for the band edges over many further k-points) on 16 vCPUs (AMD EPYC)."]}}